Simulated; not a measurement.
{"material": "amorphous Zr₃₅Si₃₃Ti₃₂ oxide", "family": "amorphous high-κ oxides", "design": {"base": "Ti", "second": "Zr", "second_percent": 35, "third": "Si", "third_percent": 33, "fourth": null, "fourth_percent": 0, "nitrogen": 0}, "nominal_atomic_percent": {"O": 66.67, "Si": 11.0, "Ti": 10.67, "Zr": 11.67}, "method": "One cell of this glass, which learned potentials quenched from the melt and DFT then relaxed. One cell's values scatter about the glass's. Springs kept the hot anions from pairing. So fast a quench leaves more disorder than a real glass has, and the composition may really crystallise or unmix. VASP then calculated the cells in r²SCAN+rVV10 at one k-point, without spin. A cell counts as relaxed if no force is over 0.15 eV/Å. A learned potential proposes how the ions follow a strain or a field, and directions in which it slides are pinned. That can leave one cell's modulus a fifth too high. The moduli are Voigt's averages, an upper bound. Neighbours are counted within 1.32 times the cation's usual distance to its three nearest anions, and their means are over the cations. The mean bond length averages each kind of bond's median. The formation energy is from the elements' crystals and molecules, whose runs had their own cutoff and k-meshes, with no correction. The electrons' responses are plain r²SCAN's. The spectrum is of independent electrons on a finer mesh, with the empty bands raised by HSE06's shift. Tauc's line is fitted where α is 30,000 to 200,000 per cm, and no gap is given where it ends well below the cells' lowest transitions. The index is at 633 nm, from ε∞ in a finite field, with that spectrum's dispersion.", "check_against_measurements": {"summary": "Against measurements on dense films and bulk glasses of oxides and oxynitrides, this method's mean error, and its root-mean-square error in a change, were: density 1% low and 5% (45 cases); Young's modulus 18% low and 21% (29 cases); index 1% high and 3% (34 cases); dielectric constant κ 3% low and 37% (76 cases); Tauc gap 13% low and 23% (31 cases, and 1 with no value). Over amorphous materials of all sorts, they were 1% high and 2% for 50 bond lengths, and 1% high and 13% for 53 coordination numbers. No formation energy or thermal conductivity was compared.", "properties": {"density": {"bar": "met", "least_change_taken_as_resolved": "12%"}, "Young's modulus": {"bar": "missed, with an error in a change of 21% (23% among films), against a bar of 11% and 64% for predicting no change", "least_change_taken_as_resolved": "26%"}, "refractive index": {"bar": "missed, with an error in a change of 4.1% among films, against a bar of 3.5% and 19% for predicting no change", "least_change_taken_as_resolved": "7%"}, "dielectric constant κ": {"bar": "missed, with an error in a change of 37% (45% among films), against a bar of 15% and 90% for predicting no change", "least_change_taken_as_resolved": "57%"}, "Tauc gap": {"bar": "missed, with an error in a change of 23%, against a bar of 9% and 39% for predicting no change", "least_change_taken_as_resolved": "26%"}, "mean bond length": {"bar": "missed, with an error in a change of 2.7% among films, against a bar of 2% and 22% for predicting no change", "least_change_taken_as_resolved": "4%"}, "mean coordination number": {"bar": "missed, with an error in a change of 13% (15% among films), against a bar of 10% and 69% for predicting no change", "least_change_taken_as_resolved": "17%"}}}, "known_limit": "In the comparison with measurements, five of nine films with much La or Zr had a calculated κ of 1.6 to 1.8 times the measured one, though two of LaLuO₃ had a third too little. So a rise in κ that comes from adding either may not be real.", "atoms_in_the_cell": {"O": 64, "Si": 11, "Ti": 10, "Zr": 11}, "density_g_per_cm3": 3.807, "youngs_modulus_gpa": 90.181, "mean_coordination": 5.062, "mean_bond_length_angstrom": 1.92, "formation_energy_ev_per_atom": -3.253, "static_dielectric_constant": 12.825, "refractive_index": 1.97, "tauc_gap_ev": 4.199, "bulk_modulus_gpa": 69.929, "shear_modulus_gpa": 35.088, "electronic_dielectric_constant": 3.741, "hse06_gap_between_levels_at_gamma_ev": 4.487, "failures": [], "structure_from_the_learned_potential": {"cubic_cell_side_angstrom": 10.696, "positions_angstrom": {"O": [[10.242, 3.463, 10.569], [6.063, 6.156, 8.355], [8.513, 5.287, 2.924], [4.455, 7.733, 3.383], [8.665, 9.68, 5.159], [7.824, 5.679, 6.344], [9.518, 9.733, 7.57], [0.619, 2.554, 6.335], [3.016, 0.421, 6.417], [9.173, 3.031, 2.368], [2.151, 8.106, 1.503], [7.202, 8.771, 0.226], [3.823, 1.789, 8.439], [5.46, 6.527, 5.814], [0.988, 5.427, 6.449], [6.414, 2.26, 3.549], [3.717, 5.578, 1.7], [6.799, 2.803, 9.211], [3.552, 6.749, 9.243], [5.847, 10.39, 1.655], [7.411, 8.113, 7.02], [7.368, 1.711, 0.848], [0.671, 9.458, 10.239], [4.434, 8.654, 0.468], [10.022, 4.59, 4.675], [0.99, 7.909, 7.819], [4.861, 2.171, 0.407], [1.992, 3.63, 0.698], [2.742, 9.825, 8.852], [0.802, 0.824, 7.897], [4.446, 4.309, 9.759], [9.817, 7.436, 6.1], [0.779, 3.452, 3.194], [0.967, 5.689, 9.956], [3.144, 0.238, 1.954], [9.687, 4.529, 7.836], [9.103, 1.707, 4.824], [0.091, 5.282, 1.76], [6.52, 6.739, 1.576], [3.676, 2.954, 2.677], [2.786, 7.236, 6.201], [9.247, 7.431, 1.146], [3.087, 4.965, 4.25], [7.713, 8.482, 2.967], [6.165, 3.46, 6.39], [9.604, 1.196, 9.58], [6.228, 0.771, 7.161], [2.697, 9.171, 4.654], [8.871, 1.935, 7.302], [2.356, 1.275, 10.62], [6.636, 4.129, 0.856], [8.469, 0.22, 2.702], [1.789, 3.269, 8.655], [0.629, 9.717, 5.83], [3.794, 5.108, 7.426], [1.797, 1.093, 4.146], [0.884, 7.021, 4.012], [5.473, 10.327, 9.612], [0.252, 0.833, 1.594], [3.122, 3.092, 5.947], [4.411, 0.425, 4.277], [5.439, 4.752, 3.539], [4.87, 9.081, 6.475], [10.288, 9.12, 3.106]], "Si": [[6.367, 2.72, 0.066], [9.966, 4.353, 2.992], [5.809, 9.585, 0.282], [6.681, 6.658, 6.92], [2.915, 0.108, 4.783], [8.799, 9.542, 3.502], [0.692, 4.551, 0.355], [7.735, 7.848, 1.452], [3.911, 4.534, 2.907], [8.844, 8.695, 6.519], [4.59, 5.588, 8.802]], "Ti": [[8.122, 1.869, 3.404], [6.856, 5.117, 2.309], [3.895, 7.411, 1.787], [3.274, 2.768, 10.017], [1.16, 8.005, 5.561], [4.145, 8.009, 5.295], [7.056, 2.268, 7.487], [0.825, 9.643, 8.495], [9.629, 5.462, 6.328], [2.373, 2.012, 7.271]], "Zr": [[1.398, 3.965, 5.067], [1.815, 1.828, 2.125], [4.698, 4.481, 5.718], [4.583, 10.531, 7.832], [4.978, 1.182, 2.545], [10.397, 2.728, 8.535], [1.907, 6.182, 8.203], [9.384, 1.599, 0.692], [10.167, 0.67, 6.165], [0.3, 7.533, 2.176], [2.564, 9.92, 0.211]]}}, "structure_relaxed_by_dft": {"cubic_cell_side_angstrom": 10.708, "positions_angstrom": {"O": [[10.253, 3.463, 10.559], [6.057, 6.168, 8.361], [8.536, 5.321, 2.918], [4.466, 7.71, 3.404], [8.646, 9.652, 5.12], [7.836, 5.688, 6.347], [9.555, 9.751, 7.53], [0.611, 2.562, 6.364], [3.004, 0.409, 6.442], [9.18, 3.051, 2.364], [2.174, 8.106, 1.511], [7.205, 8.791, 0.197], [3.822, 1.795, 8.462], [5.464, 6.531, 5.831], [0.982, 5.439, 6.458], [6.435, 2.247, 3.595], [3.732, 5.577, 1.701], [6.82, 2.793, 9.245], [3.549, 6.775, 9.267], [5.872, 10.395, 1.688], [7.433, 8.118, 7.024], [7.381, 1.709, 0.878], [0.672, 9.455, 10.322], [4.44, 8.677, 0.493], [10.036, 4.608, 4.675], [1.022, 7.991, 7.806], [4.867, 2.165, 0.421], [1.991, 3.644, 0.701], [2.719, 9.866, 8.913], [0.802, 0.806, 7.888], [4.446, 4.312, 9.767], [9.842, 7.434, 6.107], [0.78, 3.461, 3.206], [0.972, 5.697, 9.943], [3.16, 0.238, 1.994], [9.688, 4.517, 7.837], [9.159, 1.724, 4.808], [0.092, 5.281, 1.742], [6.529, 6.733, 1.53], [3.697, 2.958, 2.692], [2.773, 7.225, 6.163], [9.258, 7.408, 1.071], [3.084, 4.963, 4.255], [7.726, 8.466, 2.918], [6.155, 3.49, 6.452], [9.647, 1.168, 9.59], [6.209, 0.775, 7.174], [2.721, 9.19, 4.657], [8.853, 1.917, 7.302], [2.383, 1.286, 10.675], [6.624, 4.116, 0.901], [8.493, 0.221, 2.697], [1.778, 3.234, 8.687], [0.566, 9.73, 5.661], [3.767, 5.142, 7.444], [1.83, 1.125, 4.166], [0.868, 7.03, 3.978], [5.456, 10.376, 9.658], [0.266, 0.864, 1.608], [3.115, 3.104, 5.982], [4.444, 0.432, 4.314], [5.454, 4.757, 3.561], [4.845, 9.057, 6.549], [10.287, 9.106, 3.028]], "Si": [[6.375, 2.714, 0.088], [9.98, 4.368, 2.989], [5.814, 9.609, 0.3], [6.69, 6.666, 6.929], [2.937, 0.118, 4.803], [8.805, 9.531, 3.465], [0.689, 4.555, 0.331], [7.751, 7.837, 1.397], [3.93, 4.542, 2.918], [8.86, 8.7, 6.498], [4.583, 5.603, 8.821]], "Ti": [[8.143, 1.871, 3.403], [6.865, 5.14, 2.324], [3.909, 7.41, 1.8], [3.281, 2.772, 10.044], [1.147, 8.022, 5.504], [4.146, 8.017, 5.314], [7.054, 2.263, 7.512], [0.806, 9.672, 8.573], [9.635, 5.462, 6.332], [2.369, 2.016, 7.296]], "Zr": [[1.394, 3.97, 5.08], [1.829, 1.848, 2.147], [4.688, 4.492, 5.741], [4.571, 10.547, 7.868], [5.0, 1.184, 2.571], [10.397, 2.719, 8.527], [1.909, 6.238, 8.191], [9.402, 1.596, 0.692], [10.2, 0.668, 6.145], [0.3, 7.526, 2.112], [2.575, 9.933, 0.266]]}}, "run_times": ["melt and quench on the learned potential PET-MAD-S 1.6 (with VASP's single points, to correct its pressure), 6 runs (96 to 102 atoms): 5,176 to 7,459 s each on 4 vCPUs (AMD EPYC, Intel Xeon).", "r²SCAN+rVV10 relaxation in VASP, 6 runs (96 to 102 atoms): 293 to 1,981 s each on 16 vCPUs (AMD EPYC, Intel Xeon).", "r²SCAN response to a field in VASP, 4 runs (96 to 102 atoms): 1,771 to 2,439 s each on 16 vCPUs (AMD EPYC, Intel Xeon).", "r²SCAN+rVV10 force constants in VASP, 4 runs (96 to 102 atoms): 723 to 1,022 s each on 16 vCPUs (AMD EPYC, Intel Xeon).", "r²SCAN+rVV10 elastic constants in VASP, 6 runs (96 to 102 atoms): 764 to 1,335 s each on 16 vCPUs (AMD EPYC).", "HSE06 levels in VASP, 4 runs (96 to 102 atoms): 257 to 330 s each on 16 vCPUs (AMD EPYC).", "r²SCAN optical spectrum in VASP, 4 runs (96 to 102 atoms): 712 to 1,220 s each on 16 vCPUs (AMD EPYC, Intel Xeon)."]}